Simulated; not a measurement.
{"material": "amorphous Y₀.₆Al₀.₄O₁.₅ on InGaAs₂", "family": "amorphous insulators on silicon, germanium and other cubic channels", "design": {"channel": "InGaAs2", "host": "Y", "guest": "Al", "share": 0.4, "nitrogen": 0}, "what": "one periodic stack of amorphous Y₀.₆Al₀.₄O₁.₅ and InGaAs₂(001), with two interfaces", "formula": "Al24Ga24In24Y36As40O102", "method": "A stack is periodic, with two abrupt interfaces on InGaAs₂(001), and has no native oxide, interlayer, hydrogen or fixed charge. Both of the channel's faces end in Ga and In. The insulator has just enough extra anions to take the electrons of the faces' cut bonds. The channel is an unstrained, ordered cell of eight atoms, and not a random alloy. The insulator was melted and quenched between the faces by the learned potential PET-MAD, with every mass set to 25 u, under restraints that keep the channel whole, its back bonds free of anions, the anions apart and the film unpolarised. Then r²SCAN relaxed it for up to about eight steps at one k-point, with the channel's inner planes held, and lined up the two sides by the potentials at their atoms. The insulator's edges are medians over 6 cells of the glass alone, which PET-MAD quenched and r²SCAN relaxed. They are from PBE0 with 1/ε∞ of exact exchange, in one snapshot of PET-MAD's zero-point and 300 K vibrations. The channel's edges are HSE06's at r²SCAN's lattice, with the valence edge raised as spin–orbit coupling raises r²SCAN's. The code is our DFT code, but for the channel's lattice and spin–orbit shift and the glass's ε∞, which are VASP's.", "check_against_measurements": {"summary": "This method failed its check, against internal photoemission from one group on 12 channels and photoemission from seven groups on silicon. Between channels, a change in the insulator's conduction edge over the channel's valence edge was 0.68 eV off (root mean square), where 0.5 was allowed and predicting no change gives 0.70. A change of insulator was 0.69 eV off for electrons, against 0.64, and 0.87 for holes, against 0.92. Without silica, both were about twice as far off as predicting no change. Against internal photoemission, the conduction edges of insulators other than silica lay 0.5 eV too low on silicon, on average, and 0.5 eV too high on germanium. Barriers for holes were 0.7 eV too high on average, and Al₂O₃'s and HfO₂'s on silicon 0.9 to 2.3 eV too high. Nine of the alloy channels weren't compared, SiGe among them. The channel's gap, which the barrier for electrons subtracts, is unchecked, as are the density, the permittivity and the bonds.", "properties": {}}, "caveats": ["The potential feels no long-range field, and it sets where the ions near the interface end up, and so the interface's dipole. Melting eight pairs again in r²SCAN moved their mean barriers by up to 0.7 eV, and the standard errors leave that out.", "A stack has a gap if r²SCAN gives it over 0.3 eV at its one k-point. The others are averaged in, and the mean is unsound if they are the majority.", "By our own rule, a cell is partly crystallised if its cations' strongest Bragg peak is over half a perfect crystal's. Glassy ones have 0.15 to 0.4 of it, and some lie between.", "The hybrid's gaps of these glasses can miss those of real films by about 2 eV either way. Silica's is 9.9 eV against a measured 8.9 (Afanas'ev and Stesmans, 2000)."], "this_stack": {"electron_barrier_ev": 2.954, "hole_barrier_ev": 2.731, "r2scan_gap_at_one_k_point_ev": 1.518}, "mean_of_all_stacks": {"electron_barrier_ev": 2.941, "hole_barrier_ev": 2.744, "percent_with_a_gap": 100.0}, "partly_crystallised": false, "strongest_bragg_peak_of_the_cations": 0.185, "mean_atom_of_the_channel_faces": {"bonds_to_insulator_anions": 2.0, "bonds_to_insulator_cations": 0.062, "bonds_along_the_face": 0.0, "share_with_under_four_bonds": 0.062}, "largest_force_left_ev_angstrom": 0.084, "quench_ps": 13.8, "structure_from_learned_potential": {"lattice_angstrom": [[11.782, 0.0, 0.0], [0.0, 11.782, 0.0], [0.0, 0.0, 33.318]], "sites_fractional": [["Ga", 0.9912, 0.0128, 0.4339], ["In", 0.2885, 0.269, 0.4475], ["Ga", 0.0093, 0.4762, 0.4535], ["In", 0.2619, 0.7832, 0.446], ["Ga", 0.4896, 0.9827, 0.4394], ["In", 0.761, 0.2928, 0.4436], ["Ga", 0.4872, 0.5058, 0.4407], ["In", 0.8112, 0.7633, 0.4418], ["As", 0.1238, 0.3665, 0.4042], ["As", 0.3912, 0.1267, 0.3981], ["As", 0.1164, 0.8813, 0.3969], ["As", 0.3752, 0.6367, 0.4001], ["As", 0.6124, 0.3886, 0.3965], ["As", 0.8672, 0.1404, 0.3973], ["As", 0.6273, 0.8608, 0.4029], ["As", 0.9142, 0.6162, 0.3997], ["Ga", 0.0012, 0.2522, 0.3553], ["In", 0.2526, 0.0052, 0.3534], ["Ga", 0.0075, 0.7517, 0.3531], ["In", 0.2463, 0.4999, 0.356], ["Ga", 0.5044, 0.2523, 0.3534], ["In", 0.7444, 0.9983, 0.3546], ["Ga", 0.5017, 0.749, 0.3549], ["In", 0.7579, 0.5087, 0.3544], ["As", 0.1151, 0.125, 0.3094], ["As", 0.385, 0.375, 0.3094], ["As", 0.1151, 0.625, 0.3094], ["As", 0.385, 0.875, 0.3094], ["As", 0.6151, 0.125, 0.3094], ["As", 0.885, 0.375, 0.3094], ["As", 0.6151, 0.625, 0.3094], ["As", 0.885, 0.875, 0.3094], ["Ga", 0.0, 0.0, 0.2652], ["In", 0.25, 0.25, 0.2652], ["Ga", 0.0, 0.5, 0.2652], ["In", 0.25, 0.75, 0.2652], ["Ga", 0.5, 0.0, 0.2652], ["In", 0.75, 0.25, 0.2652], ["Ga", 0.5, 0.5, 0.2652], ["In", 0.75, 0.75, 0.2652], ["As", 0.1151, 0.375, 0.221], ["As", 0.385, 0.125, 0.221], ["As", 0.1151, 0.875, 0.221], ["As", 0.385, 0.625, 0.221], ["As", 0.6151, 0.375, 0.221], ["As", 0.885, 0.125, 0.221], ["As", 0.6151, 0.875, 0.221], ["As", 0.885, 0.625, 0.221], ["Ga", 0.0, 0.25, 0.1768], ["In", 0.25, 0.0, 0.1768], ["Ga", 0.0, 0.75, 0.1768], ["In", 0.25, 0.5, 0.1768], ["Ga", 0.5, 0.25, 0.1768], ["In", 0.75, 0.0, 0.1768], ["Ga", 0.5, 0.75, 0.1768], ["In", 0.75, 0.5, 0.1768], ["As", 0.1151, 0.125, 0.1326], ["As", 0.385, 0.375, 0.1326], ["As", 0.1151, 0.625, 0.1326], ["As", 0.385, 0.875, 0.1326], ["As", 0.6151, 0.125, 0.1326], ["As", 0.885, 0.375, 0.1326], ["As", 0.6151, 0.625, 0.1326], ["As", 0.885, 0.875, 0.1326], ["Ga", 0.0006, 0.0017, 0.0901], ["In", 0.2476, 0.2548, 0.0864], ["Ga", 0.0016, 0.4985, 0.0894], ["In", 0.254, 0.7453, 0.0888], ["Ga", 0.5057, 0.9971, 0.0907], ["In", 0.7524, 0.2481, 0.0851], ["Ga", 0.4986, 0.5032, 0.0872], ["In", 0.7478, 0.7512, 0.0879], ["As", 0.1188, 0.3917, 0.0415], ["As", 0.3973, 0.1245, 0.0493], ["As", 0.1259, 0.8844, 0.0466], ["As", 0.3888, 0.6315, 0.0412], ["As", 0.6121, 0.382, 0.0417], ["As", 0.8974, 0.1191, 0.0433], ["As", 0.6224, 0.8836, 0.0417], ["As", 0.8814, 0.6188, 0.0444], ["Ga", 0.9948, 0.2706, 0.0005], ["In", 0.2782, 0.995, 0.0032], ["Ga", 0.0124, 0.7472, 0.0119], ["In", 0.2686, 0.5021, 0.9928], ["Ga", 0.5195, 0.2306, 0.0008], ["In", 0.7519, 0.012, 0.9938], ["Ga", 0.4852, 0.7811, 0.9992], ["In", 0.761, 0.4853, 0.9958], ["O", 0.9567, 0.0803, 0.6045], ["O", 0.3914, 0.8893, 0.9714], ["O", 0.1626, 0.7262, 0.6667], ["O", 0.6394, 0.8085, 0.7984], ["O", 0.975, 0.5041, 0.7307], ["O", 0.1761, 0.7347, 0.4969], ["Y", 0.9745, 0.1678, 0.8158], ["Y", 0.4836, 0.4054, 0.528], ["Y", 0.5235, 0.612, 0.596], ["O", 0.6668, 0.314, 0.8198], ["O", 0.8145, 0.1147, 0.8459], ["Al", 0.2763, 0.6261, 0.6689], ["O", 0.2064, 0.4981, 0.6688], ["O", 0.9461, 0.4148, 0.6291], ["O", 0.3649, 0.6741, 0.6284], ["O", 0.0444, 0.2537, 0.866], ["O", 0.572, 0.8014, 0.6469], ["Y", 0.8583, 0.7042, 0.5727], ["Al", 0.3189, 0.4017, 0.7727], ["O", 0.6617, 0.7158, 0.57], ["O", 0.3463, 0.3521, 0.9802], ["Y", 0.9997, 0.5642, 0.6601], ["O", 0.7323, 0.5513, 0.9403], ["O", 0.4918, 0.4299, 0.8681], ["O", 0.7104, 0.9054, 0.7198], ["Y", 0.2225, 0.6736, 0.8221], ["O", 0.4102, 0.0877, 0.749], ["Al", 0.3158, 0.2316, 0.9525], ["O", 0.8443, 0.4576, 0.8527], ["O", 0.8247, 0.8594, 0.6146], ["Y", 0.1228, 0.1349, 0.9081], ["O", 0.9371, 0.311, 0.7766], ["O", 0.7752, 0.6934, 0.4983], ["O", 0.3614, 0.9009, 0.6727], ["Y", 0.3033, 0.8227, 0.7391], ["O", 0.8228, 0.6157, 0.6373], ["Y", 0.7927, 0.4336, 0.7854], ["O", 0.5812, 0.1396, 0.8761], ["O", 0.4885, 0.8582, 0.5537], ["Al", 0.0449, 0.8532, 0.6884], ["Al", 0.6808, 0.1714, 0.8365], ["Y", 0.7469, 0.4381, 0.6129], ["Y", 0.634, 0.9119, 0.5935], ["O", 0.6628, 0.4029, 0.7392], ["O", 0.0621, 0.2932, 0.6991], ["O", 0.041, 0.2654, 0.9485], ["O", 0.6833, 0.9257, 0.9383], ["Y", 0.7676, 0.7607, 0.6725], ["O", 0.0723, 0.1982, 0.543], ["Al", 0.6298, 0.8041, 0.7454], ["Y", 0.515, 0.9607, 0.7983], ["Y", 0.5568, 0.2587, 0.757], ["O", 0.0881, 0.8683, 0.8133], ["O", 0.3937, 0.5545, 0.5495], ["Al", 0.1438, 0.1126, 0.5052], ["Al", 0.1246, 0.8427, 0.5297], ["O", 0.3664, 0.2745, 0.798], ["O", 0.1877, 0.214, 0.637], ["O", 0.6344, 0.1564, 0.7102], ["O", 0.2196, 0.967, 0.8829], ["Y", 0.6776, 0.4473, 0.8819], ["O", 0.026, 0.7445, 0.9599], ["O", 0.171, 0.4273, 0.572], ["O", 0.5681, 0.5666, 0.4839], ["O", 0.6266, 0.1039, 0.7928], ["O", 0.3808, 0.0771, 0.8308], ["O", 0.43, 0.2921, 0.5774], ["Al", 0.1018, 0.66, 0.9262], ["O", 0.8468, 0.7974, 0.8894], ["Y", 0.9544, 0.375, 0.9016], ["O", 0.719, 0.9156, 0.5284], ["O", 0.6666, 0.3032, 0.4989], ["O", 0.7695, 0.311, 0.9116], ["Y", 0.9064, 0.6353, 0.8589], ["Al", 0.453, 0.5446, 0.8356], ["O", 0.0355, 0.6555, 0.6009], ["Y", 0.8328, 0.9829, 0.8933], ["O", 0.4526, 0.1701, 0.954], ["O", 0.1319, 0.9106, 0.7272], ["Y", 0.5534, 0.5284, 0.7112], ["O", 0.0755, 0.8959, 0.635], ["O", 0.6587, 0.1676, 0.9804], ["O", 0.568, 0.5704, 0.8021], ["O", 0.8487, 0.3291, 0.9864], ["O", 0.8348, 0.1847, 0.6758], ["O", 0.2733, 0.1924, 0.5044], ["O", 0.9725, 0.8502, 0.5397], ["O", 0.1434, 0.7522, 0.8851], ["Y", 0.5229, 0.0101, 0.6923], ["O", 0.561, 0.0909, 0.5709], ["Y", 0.2155, 0.5933, 0.5432], ["Al", 0.1277, 0.7646, 0.6155], ["Al", 0.4331, 0.7732, 0.6611], ["O", 0.1847, 0.3753, 0.7539], ["O", 0.3972, 0.8813, 0.4689], ["Al", 0.9322, 0.9551, 0.6289], ["O", 0.2366, 0.6226, 0.9472], ["O", 0.8699, 0.2772, 0.5746], ["O", 0.2006, 0.7858, 0.5716], ["O", 0.332, 0.514, 0.8057], ["O", 0.8924, 0.9136, 0.4629], ["O", 0.0753, 0.5066, 0.5017], ["Al", 0.936, 0.1533, 0.5593], ["Y", 0.82, 0.052, 0.7241], ["O", 0.3961, 0.3998, 0.468], ["O", 0.2201, 0.1214, 0.9666], ["O", 0.5935, 0.5217, 0.6481], ["O", 0.6605, 0.6785, 0.7211], ["Y", 0.3884, 0.9943, 0.5285], ["O", 0.0084, 0.0001, 0.8802], ["Y", 0.5279, 0.0198, 0.9245], ["O", 0.1885, 0.6927, 0.7588], ["O", 0.8468, 0.0957, 0.9463], ["Al", 0.0875, 0.9711, 0.7739], ["O", 0.0138, 0.5516, 0.9082], ["O", 0.6857, 0.6409, 0.8662], ["Y", 0.2471, 0.2573, 0.5725], ["O", 0.8616, 0.0798, 0.5231], ["O", 0.1837, 0.9725, 0.5162], ["Y", 0.6696, 0.1224, 0.5203], ["O", 0.4095, 0.39, 0.7292], ["O", 0.6359, 0.2684, 0.6266], ["Y", 0.6972, 0.7287, 0.9223], ["Al", 0.037, 0.3709, 0.7427], ["Al", 0.7777, 0.2278, 0.9539], ["O", 0.814, 0.6308, 0.7956], ["O", 0.8495, 0.5228, 0.5585], ["Y", 0.9832, 0.2415, 0.644], ["Al", 0.865, 0.9315, 0.5149], ["Al", 0.3138, 0.1329, 0.7865], ["O", 0.9273, 0.9565, 0.6823], ["O", 0.2998, 0.0719, 0.579], ["O", 0.9522, 0.7368, 0.6994], ["O", 0.4953, 0.8693, 0.7407], ["O", 0.1695, 0.0934, 0.788], ["O", 0.6248, 0.4724, 0.5632], ["Y", 0.7367, 0.5035, 0.5079], ["O", 0.8721, 0.4121, 0.4715], ["O", 0.9511, 0.0312, 0.7695], ["Y", 0.5981, 0.7676, 0.5109], ["O", 0.3864, 0.6561, 0.8626], ["O", 0.5222, 0.7164, 0.9501], ["O", 0.2857, 0.2377, 0.9009], ["Al", 0.3319, 0.9484, 0.8512], ["O", 0.4464, 0.904, 0.8819], ["Al", 0.512, 0.1952, 0.6067], ["Y", 0.0008, 0.6629, 0.7611], ["Al", 0.6744, 0.6692, 0.814], ["Y", 0.2415, 0.3321, 0.6882], ["Y", 0.3639, 0.7475, 0.9163], ["Y", 0.2694, 0.0415, 0.6376], ["Y", 0.4283, 0.256, 0.8624], ["Al", 0.0995, 0.8893, 0.8658], ["O", 0.0498, 0.6134, 0.8202], ["O", 0.3876, 0.6773, 0.7024], ["O", 0.5331, 0.057, 0.4855], ["O", 0.0744, 0.1158, 0.4604], ["O", 0.3339, 0.8618, 0.807], ["O", 0.4324, 0.1329, 0.6484], ["Al", 0.6939, 0.1723, 0.6605], ["O", 0.6583, 0.0331, 0.6452], ["Y", 0.9948, 0.4096, 0.5543]]}, "structure_after_r2scan": {"lattice_angstrom": [[11.782, 0.0, 0.0], [0.0, 11.782, 0.0], [0.0, 0.0, 33.318]], "sites_fractional": [["Ga", 0.9846, 0.0061, 0.4321], ["In", 0.2835, 0.2579, 0.4464], ["Ga", 0.9955, 0.4722, 0.4551], ["In", 0.2599, 0.785, 0.446], ["Ga", 0.4917, 0.9769, 0.4374], ["In", 0.7493, 0.2855, 0.4424], ["Ga", 0.4784, 0.4996, 0.4397], ["In", 0.8043, 0.7562, 0.4416], ["As", 0.1183, 0.3633, 0.4058], ["As", 0.3909, 0.122, 0.3968], ["As", 0.1127, 0.8765, 0.3961], ["As", 0.3714, 0.636, 0.3995], ["As", 0.6052, 0.3843, 0.3953], ["As", 0.8642, 0.1393, 0.3968], ["As", 0.6266, 0.8555, 0.4009], ["As", 0.9119, 0.6141, 0.3987], ["Ga", 0.0003, 0.2516, 0.3556], ["In", 0.2495, 0.0022, 0.3536], ["Ga", 0.0045, 0.749, 0.3528], ["In", 0.2426, 0.4965, 0.3571], ["Ga", 0.5011, 0.2492, 0.3526], ["In", 0.7434, 0.9962, 0.3544], ["Ga", 0.4989, 0.7458, 0.3545], ["In", 0.7547, 0.5059, 0.3552], ["As", 0.1151, 0.125, 0.3094], ["As", 0.385, 0.375, 0.3094], ["As", 0.1151, 0.625, 0.3094], ["As", 0.385, 0.875, 0.3094], ["As", 0.6151, 0.125, 0.3094], ["As", 0.885, 0.375, 0.3094], ["As", 0.6151, 0.625, 0.3094], ["As", 0.885, 0.875, 0.3094], ["Ga", 0.0, 0.0, 0.2652], ["In", 0.25, 0.25, 0.2652], ["Ga", 0.0, 0.5, 0.2652], ["In", 0.25, 0.75, 0.2652], ["Ga", 0.5, 0.0, 0.2652], ["In", 0.75, 0.25, 0.2652], ["Ga", 0.5, 0.5, 0.2652], ["In", 0.75, 0.75, 0.2652], ["As", 0.1151, 0.375, 0.221], ["As", 0.385, 0.125, 0.221], ["As", 0.1151, 0.875, 0.221], ["As", 0.385, 0.625, 0.221], ["As", 0.6151, 0.375, 0.221], ["As", 0.885, 0.125, 0.221], ["As", 0.6151, 0.875, 0.221], ["As", 0.885, 0.625, 0.221], ["Ga", 0.0, 0.25, 0.1768], ["In", 0.25, 0.0, 0.1768], ["Ga", 0.0, 0.75, 0.1768], ["In", 0.25, 0.5, 0.1768], ["Ga", 0.5, 0.25, 0.1768], ["In", 0.75, 0.0, 0.1768], ["Ga", 0.5, 0.75, 0.1768], ["In", 0.75, 0.5, 0.1768], ["As", 0.1151, 0.125, 0.1326], ["As", 0.385, 0.375, 0.1326], ["As", 0.1151, 0.625, 0.1326], ["As", 0.385, 0.875, 0.1326], ["As", 0.6151, 0.125, 0.1326], ["As", 0.885, 0.375, 0.1326], ["As", 0.6151, 0.625, 0.1326], ["As", 0.885, 0.875, 0.1326], ["Ga", 0.9987, 0.0027, 0.0898], ["In", 0.2457, 0.2557, 0.0864], ["Ga", 0.0011, 0.4981, 0.089], ["In", 0.2533, 0.7452, 0.0885], ["Ga", 0.5039, 0.9977, 0.09], ["In", 0.7505, 0.2484, 0.085], ["Ga", 0.498, 0.5028, 0.0867], ["In", 0.7474, 0.7508, 0.0878], ["As", 0.1131, 0.3873, 0.0405], ["As", 0.3911, 0.1223, 0.0485], ["As", 0.1204, 0.8811, 0.0463], ["As", 0.3833, 0.6266, 0.0402], ["As", 0.6064, 0.3769, 0.0408], ["As", 0.8902, 0.1156, 0.0425], ["As", 0.6157, 0.8778, 0.0411], ["As", 0.8771, 0.6148, 0.0439], ["Ga", 0.9871, 0.2639, 0.9995], ["In", 0.2714, 0.9896, 0.0029], ["Ga", 0.0076, 0.7431, 0.0118], ["In", 0.2612, 0.4951, 0.9915], ["Ga", 0.5094, 0.2257, 0.9988], ["In", 0.7417, 0.0057, 0.993], ["Ga", 0.477, 0.7761, 0.9981], ["In", 0.7566, 0.48, 0.9951], ["O", 0.9353, 0.0682, 0.6043], ["O", 0.3861, 0.8862, 0.9703], ["O", 0.1365, 0.7114, 0.6652], ["O", 0.6216, 0.7971, 0.7982], ["O", 0.9555, 0.4945, 0.7324], ["O", 0.1691, 0.7177, 0.4928], ["Y", 0.9578, 0.1554, 0.8157], ["Y", 0.4701, 0.3928, 0.5279], ["Y", 0.5024, 0.6071, 0.5944], ["O", 0.6497, 0.3015, 0.8187], ["O", 0.7978, 0.103, 0.8442], ["Al", 0.2533, 0.6148, 0.6681], ["O", 0.1819, 0.4876, 0.6679], ["O", 0.9116, 0.4087, 0.6335], ["O", 0.3411, 0.6639, 0.6274], ["O", 0.0271, 0.2428, 0.8659], ["O", 0.549, 0.7906, 0.6449], ["Y", 0.8362, 0.6977, 0.5712], ["Al", 0.3005, 0.3883, 0.7721], ["O", 0.6453, 0.7051, 0.5682], ["O", 0.3389, 0.3453, 0.9776], ["Y", 0.9735, 0.555, 0.6646], ["O", 0.7243, 0.5428, 0.9392], ["O", 0.4773, 0.4173, 0.8671], ["O", 0.6864, 0.8961, 0.7198], ["Y", 0.2064, 0.6593, 0.8216], ["O", 0.3938, 0.0742, 0.7479], ["Al", 0.3064, 0.2237, 0.9505], ["O", 0.8284, 0.4472, 0.8524], ["O", 0.8031, 0.8487, 0.6125], ["Y", 0.1096, 0.1249, 0.9073], ["O", 0.9177, 0.2987, 0.7761], ["O", 0.7654, 0.6848, 0.4973], ["O", 0.3411, 0.8896, 0.6727], ["Y", 0.2836, 0.8123, 0.7391], ["O", 0.7999, 0.6118, 0.638], ["Y", 0.7752, 0.4234, 0.7851], ["O", 0.5655, 0.122, 0.8737], ["O", 0.4766, 0.845, 0.5511], ["Al", 0.0256, 0.8357, 0.6865], ["Al", 0.6644, 0.1586, 0.8347], ["Y", 0.7197, 0.4409, 0.616], ["Y", 0.6176, 0.8995, 0.5923], ["O", 0.6437, 0.3935, 0.7386], ["O", 0.0417, 0.2878, 0.6976], ["O", 0.0354, 0.2588, 0.9478], ["O", 0.6703, 0.9179, 0.9374], ["Y", 0.7485, 0.7577, 0.6726], ["O", 0.0837, 0.1457, 0.5423], ["Al", 0.6091, 0.7915, 0.7453], ["Y", 0.4981, 0.9502, 0.7978], ["Y", 0.5401, 0.2473, 0.7559], ["O", 0.0652, 0.8565, 0.811], ["O", 0.3851, 0.5469, 0.5466], ["Al", 0.151, 0.085, 0.5013], ["Al", 0.1163, 0.8246, 0.5263], ["O", 0.3508, 0.2617, 0.7967], ["O", 0.1729, 0.2024, 0.6357], ["O", 0.6161, 0.1461, 0.7084], ["O", 0.2012, 0.9553, 0.881], ["Y", 0.6625, 0.4374, 0.882], ["O", 0.0207, 0.7401, 0.9599], ["O", 0.171, 0.4134, 0.5684], ["O", 0.559, 0.5614, 0.4823], ["O", 0.6109, 0.0921, 0.7906], ["O", 0.3637, 0.0645, 0.8296], ["O", 0.4164, 0.2744, 0.575], ["Al", 0.089, 0.6518, 0.9253], ["O", 0.8337, 0.7894, 0.8887], ["Y", 0.9399, 0.3655, 0.9019], ["O", 0.7117, 0.9061, 0.5271], ["O", 0.6603, 0.2943, 0.4987], ["O", 0.753, 0.3001, 0.9108], ["Y", 0.8918, 0.6242, 0.8594], ["Al", 0.4371, 0.5316, 0.8351], ["O", 0.0147, 0.627, 0.5995], ["Y", 0.818, 0.9752, 0.8924], ["O", 0.4448, 0.1643, 0.9514], ["O", 0.1107, 0.8972, 0.7251], ["Y", 0.5314, 0.5185, 0.7117], ["O", 0.0472, 0.8729, 0.6319], ["O", 0.65, 0.1624, 0.9811], ["O", 0.5531, 0.5592, 0.8021], ["O", 0.8437, 0.3254, 0.9831], ["O", 0.8182, 0.1697, 0.6748], ["O", 0.2775, 0.1701, 0.5014], ["O", 0.9651, 0.8408, 0.5364], ["O", 0.1232, 0.7416, 0.8829], ["Y", 0.5062, 0.9968, 0.692], ["O", 0.5479, 0.0765, 0.5686], ["Y", 0.2088, 0.5808, 0.5394], ["Al", 0.1032, 0.7425, 0.6131], ["Al", 0.4111, 0.7615, 0.6604], ["O", 0.1656, 0.3618, 0.7538], ["O", 0.4054, 0.8707, 0.4668], ["Al", 0.9107, 0.9425, 0.6279], ["O", 0.2252, 0.6136, 0.9453], ["O", 0.9088, 0.2716, 0.5734], ["O", 0.1782, 0.7608, 0.5692], ["O", 0.317, 0.5014, 0.8046], ["O", 0.8832, 0.9092, 0.4611], ["O", 0.0513, 0.5029, 0.5045], ["Al", 0.9442, 0.1376, 0.5575], ["Y", 0.8005, 0.0403, 0.7235], ["O", 0.388, 0.3923, 0.4664], ["O", 0.2135, 0.1116, 0.9647], ["O", 0.5666, 0.5138, 0.6479], ["O", 0.6401, 0.6687, 0.7197], ["Y", 0.3884, 0.9889, 0.5268], ["O", 0.9921, 0.9934, 0.8772], ["Y", 0.5119, 0.0066, 0.9239], ["O", 0.1701, 0.6807, 0.7585], ["O", 0.8362, 0.0886, 0.9455], ["Al", 0.0677, 0.9599, 0.7718], ["O", 0.9987, 0.5429, 0.9088], ["O", 0.6705, 0.6314, 0.8665], ["Y", 0.2321, 0.2385, 0.5706], ["O", 0.8554, 0.0741, 0.5221], ["O", 0.1922, 0.9438, 0.5094], ["Y", 0.665, 0.1135, 0.5204], ["O", 0.3888, 0.3796, 0.728], ["O", 0.6236, 0.2538, 0.6239], ["Y", 0.6868, 0.7198, 0.9224], ["Al", 0.0178, 0.36, 0.7427], ["Al", 0.767, 0.2206, 0.9537], ["O", 0.7976, 0.6215, 0.7959], ["O", 0.8229, 0.5161, 0.5603], ["Y", 0.9622, 0.2322, 0.6423], ["Al", 0.8571, 0.9255, 0.5135], ["Al", 0.2976, 0.12, 0.7852], ["O", 0.9035, 0.9371, 0.6812], ["O", 0.2923, 0.0527, 0.578], ["O", 0.931, 0.7229, 0.7001], ["O", 0.4748, 0.8555, 0.7405], ["O", 0.1537, 0.0794, 0.7856], ["O", 0.6049, 0.4633, 0.5633], ["Y", 0.7227, 0.4936, 0.5076], ["O", 0.8512, 0.416, 0.4652], ["O", 0.933, 0.0226, 0.7678], ["Y", 0.5857, 0.7576, 0.5083], ["O", 0.3707, 0.643, 0.862], ["O", 0.5114, 0.7086, 0.9492], ["O", 0.2729, 0.2266, 0.899], ["Al", 0.3148, 0.9361, 0.8503], ["O", 0.4298, 0.8921, 0.8808], ["Al", 0.4982, 0.1801, 0.6049], ["Y", 0.9816, 0.6562, 0.7628], ["Al", 0.6583, 0.659, 0.8144], ["Y", 0.2206, 0.3229, 0.6875], ["Y", 0.3535, 0.7359, 0.9154], ["Y", 0.257, 0.0313, 0.6367], ["Y", 0.4158, 0.2425, 0.861], ["Al", 0.0807, 0.8791, 0.8634], ["O", 0.0336, 0.5988, 0.8203], ["O", 0.365, 0.6661, 0.7014], ["O", 0.5345, 0.0522, 0.483], ["O", 0.0803, 0.101, 0.457], ["O", 0.3146, 0.8485, 0.8066], ["O", 0.4201, 0.1175, 0.6464], ["Al", 0.6776, 0.1588, 0.6593], ["O", 0.6431, 0.019, 0.6444], ["Y", 0.9864, 0.4346, 0.5662]]}, "definitions": "The barrier for holes is the channel's valence edge less the insulator's, and that for electrons is the insulator's conduction edge less the channel's. By our own rule, the glass's valence edge passes over one filled level for every 20 anions, which in oxides usually puts it 0.2 to 0.7 eV under the highest, and with nitrogen can put it further. Its conduction edge passes over up to as many empty levels that are spread over fewer than ten atoms.", "run_times": ["r²SCAN and HSE06 on the channel's crystal in our DFT code (8 atoms): 279 s on 16 vCPUs (AMD EPYC).", "melt, quench and vibrations of the glass with PET-MAD, 6 runs (105 atoms): 1,989 to 2,184 s each on 4 vCPUs (AMD EPYC).", "r²SCAN relaxation of the glass in our DFT code, 6 runs (105 atoms): 94 to 702 s each on 16 vCPUs (AMD EPYC, Intel Xeon).", "levels of the glass in our DFT code, once with HSE06 and twice with dielectric-dependent PBE0, 6 runs (105 atoms): 182 to 399 s each on 16 vCPUs (AMD EPYC, Intel Xeon).", "melt and quench of the insulator on the channel with PET-MAD, 10 runs (250 atoms): 580 to 1,477 s each on 16 vCPUs (AMD EPYC, Intel Xeon).", "r²SCAN relaxation of the stack in our DFT code, 10 runs (250 atoms): 244 to 751 s each on 16 vCPUs (AMD EPYC, Intel Xeon)."]}